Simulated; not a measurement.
{"formula": "SiC", "space_group": "P6_3mc", "property": "point defect", "of": {"defect": "V on Si's site", "site": ["Si", "2a", 0, 0, 0]}, "method": {"name": "DD-RSH-CAM supercell at one k-point, with the atoms relaxed from where r²SCAN left them after a search in PBEsol, and corrected for its size, with r²SCAN's changes of energy in a larger supercell of 184 atoms", "program": "Our DFT code for the hybrid's energies, with VASP 6.6.1 for the search and the defect's orbitals, our DFT code for the band gap and the permittivities, and pydefect 0.10.1 for the correction", "known_error": "Only four levels of V to Ni in semiconductors were checked, which were 0.5 eV from measured ones on average and up to 1.2; those tests had no larger supercell and no relaxation in the hybrid. This method failed a later check on 3d metals on a host atom's site, though it would have passed without the cases in Ge. It missed 4 of 13 measured levels, and we allowed at most a fifth. With each missed one put at a band edge, it was off by 27% of the gap on average, and a guess of mid-gap by 28%. That leaves out 32 more, which it hadn't settled or hadn't been run for. Of the 8 in hosts other than Ge it missed 1, and was off by 19%, against that guess's 23%. Those checks against measurement, and any on this hybrid's levels in the notes, took its energies from VASP, and weren't repeated with our DFT code's, which are used here."}, "notes": ["Where V has a partly filled d or f shell, its levels are less sure, since its starting structures and spins are r²SCAN's, and a hybrid too can misplace such a shell.", "Only the nearest neighbours are listed, so longer bonds may be left out. An element's sites are numbered in the order in which the structure lists them.", "The remaining notes are on the crystal's structure and ground state.", "A crystal with this formula and space group has been made, but this one began from another, predicted structure, and needn't have the same arrangement of atoms.", "The gap in r²SCAN is typically 20 to 30% too narrow, by our tests."], "caution": "The crystal's structure or ground state is in some doubt; see the notes after the results.", "values": {"host_band_gap_eV": 3.36, "stable_charges": [1, 0, -1], "transition_levels": [{"charges": "+1/0", "above_valence_band_eV": 0.97, "below_conduction_band_eV": 2.39}, {"charges": "0/-1", "above_valence_band_eV": 1.8, "below_conduction_band_eV": 1.56}], "capture_of_a_carrier": {"charge_before": -1, "captures": "hole", "zero_phonon_line_eV": 1.8, "relaxation_energy_eV": 0.41, "mean_phonon_energy_meV": 92, "huang_rhys_factor": null, "classical_barrier_to_nonradiative_capture_eV": null, "emission_peak_if_radiative_eV": 1.39, "emission_width_at_300_K_eV": 0.47}}, "measured": ["Measured on SiC (4H, P63mc): defect level above the valence band 1.4 eV (for V, donor).", "Measured on SiC (4H, P63mc): defect level below the conduction band 1.42 eV (for V, donor, V5+/V4+, Hall effect).", "Measured on SiC (4H, P63mc): defect level below the conduction band 0.97 eV (for V, acceptor, substitutional isolated vanadium).", "Measured on SiC (4H, P63mc): defect level below the conduction band 0.8 eV (single crystal, for V, acceptor, substitutional on Si site, temperature-dependent resistivity).", "Measured on SiC (4H, P63mc): defect level below the conduction band 1.73 eV (single crystal, for V, donor, V4+/V5+, Si site, optical energy, optical admittance spectroscopy).", "Measured on SiC (4H, P63mc): defect level below the conduction band 806 meV (single crystal, for V, acceptor, substitutional on Si site, DLTS).", "Measured on SiC (4H, P63mc): defect level below the conduction band 0.8 eV (single crystal, for V, acceptor, isolated V on Si site, Hall effect).", "Measured on SiC (4H, P63mc): defect level below the conduction band 0.97 eV (for V, acceptor, V4+/V3+, approximate, radiotracer DLTS)."], "structure": {"cell": {"a": 3.078, "c": 10.076}, "sites": [["Si", "2a", 0, 0, 0], ["Si", "2b", "1/3", "2/3", 0.2501], ["C", "2a", 0, 0, 0.1874], ["C", "2b", "1/3", "2/3", 0.4381]], "relaxed_in": "r²SCAN", "starting_structure": "a calculated one from the Alexandria database"}, "ground_state": {"method": "r²SCAN", "program": "our DFT code", "energy_above_hull_meV_per_atom": 0, "magnetic_order": "none"}, "notes_on_the_results": {"notes": ["Charges from +1 to −3 were calculated, in a supercell of 96 atoms whose images lie 10.1 Å apart. There, at one mean-value k-point, away from Γ, VASP relaxed 46 defect structures with PBEsol, and then, with r²SCAN, the best at each charge that the defect held. A relaxation stops, often at its first step in the second functional, once it is predicted to gain under 4 meV more in the first or 8 meV in the second, and that gain is counted. One that runs out of steps may have up to 50 meV left. The size correction (after Kumagai and Oba) uses a static permittivity of 9.8 to 10.4 by axis. Each of two sites of Si had its own search through the charges. The numbers here are for the site Si1, on which the defect costs least in r²SCAN, to within 0.05 eV, at a charge of 0.", "VASP then relaxed the perfect cell and five of the defect's structures in DD-RSH-CAM, on the same lattice. The perfect cell's atoms hardly moved. The valence-band top is the perfect cell's highest level, moved by r²SCAN's step from its k-point to the true top, and the gap of 3.4 eV is DD-RSH-CAM's by our DFT code. DD-RSH-CAM's share of exact exchange falls from 100% at short range to 15% at long range, which is the inverse of the crystal's electronic permittivity, and is half way between at 0.3 Å. Our DFT code then relaxed each of VASP's DD-RSH-CAM supercells further, with its own PAW files, starting from VASP's spins, and sought no other spin. The hybrid's structures, energies and forces, the potentials for its size corrections and the perfect cell's moves, gain and levels are all our DFT code's. VASP's runs give only the shapes and heights of the defect's orbitals, which decide whether a state counts, and the atoms' shares of the spin.", "With r²SCAN, VASP also relaxed the states that are stable or nearly so in a larger supercell, of 184 atoms whose images lie 13.0 Å apart, and corrected them likewise. That changed their energies by −0.04 eV at +1, −0.03 eV at 0 and −0.05 eV at −1. DD-RSH-CAM wasn't run in that cell, and its energies at those charges are given the same changes.", "As the Fermi level rises through the gap, the defect's charge goes from +1 to 0, then −1. (+1/0) lies 0.97 eV above the valence-band top and 2.39 eV below the conduction-band bottom. (0/−1) lies 1.80 eV above the valence-band top and 1.56 eV below the conduction-band bottom.", "Counting from the valence-band top, the study from r²SCAN's energies, in HSE06's gap of 3.1 eV, has (+1/0) at 1.48 eV; (0/−1) at 2.23 eV. That puts (+1/0) 1.66 eV and (0/−1) 0.91 eV below HSE06's conduction-band bottom.", "At a charge of +1, it has 4 C at 1.91 Å, where Si had 4 C at 1.88 Å. At a charge of 0, with one unpaired electron and 86% of the atoms' spin on one V, it has 4 C at 1.95 to 1.98 Å, where Si had 4 C at 1.88 Å. At a charge of −1, with two unpaired electrons and 91% of the atoms' spin on one V, it has 4 C at 2.02 to 2.05 Å, where Si had 4 C at 1.88 Å.", "In DD-RSH-CAM some of the charge is in a band at a charge of −3, so that state is left out.", "At a charge of −1 the defect can capture a hole from the valence-band top, which frees 1.80 eV. The atoms then move, and give 0.41 eV to phonons, so the emission peaks at 1.39 eV. Of that relaxation, 0.10 eV is the correction for the cell's size, mostly for the ions' polarisation beyond it. The motion and its forces are only those within the cell. By the forces that set off that motion, the phonons' mean energy is 92 meV. That makes the band 0.46 eV wide at half its height in the cold, and 0.47 eV at 300 K. The classical barrier to capture and the Huang–Rhys factor are too sensitive to the small forces that were left on the initial structure to be given. Any error in DD-RSH-CAM's gap passes into these energies. Stiff modes rule the phonons' mean energy, so a Huang–Rhys factor made from it would be a lower bound. This isn't the light of a transition within V's own d or f shells, which wasn't calculated. This hybrid's light wasn't checked against measurement.", "The levels on the other site are only for information, and are from r²SCAN's energies in the first supercell, counted from HSE06's valence-band top. On Si2 it costs 0.06 eV more in mid-gap, and has (+1/0) at 1.52 eV; (0/−1) at 2.24 eV.", "The remaining notes are on the crystal's structure and ground state.", "Another structure of this formula is level with the crystal within the error of its estimate. The estimate rests on a stored DFT result in VASP's r²SCAN, shifted by a fit to the scale of our DFT code's r²SCAN. Only the shift depends on a structure that a learned potential relaxed."]}, "run_times": {"this_property": ["Our DFT code, r²SCAN DFPT permittivity and Born charges with their ground state (8 atoms, 192 k-points, 192-point k-mesh for the density and further k-points of its own for the field's response): 10 s on 4 vCPUs (AMD EPYC).", "Our DFT code, RPA@r²SCAN dielectric matrix at one q-point with its ground state (8 atoms, 9 k-points, 742 empty bands, 150 eV screening cutoff): 9 s on 4 vCPUs (AMD EPYC).", "Our DFT code, DD-RSH-CAM single point (8 atoms, 192 k-points): 10 s on 16 vCPUs (AMD EPYC).", "Our DFT code, DD-RSH-CAM's screened stand-in single point with band energies (8 atoms, 192 k-points, bands at 2 k-points): 21 s on 16 vCPUs (AMD EPYC).", "Our DFT code, r²SCAN single point (8 atoms, 192 k-points): 10 s on 4 vCPUs (Intel Xeon).", "Our DFT code, HSE06 single point with band energies (8 atoms, 192 k-points, bands at 2 k-points): 10 s on 16 vCPUs (Intel Xeon).", "Our DFT code, r²SCAN single point with band energies (8 atoms, 300 k-points, bands at 4 k-points): 7 s on 4 vCPUs (Intel Xeon).", "Our DFT code, r²SCAN DFPT Γ-point phonons, permittivity and Born charges with their ground state (8 atoms, 192 k-points, 192-point k-mesh for the density and further k-points of its own for the field's response): 13 s on 16 vCPUs (Intel Xeon).", "pydefect, finite-size charge corrections, 59 runs: 2 to 3 s each on 4 vCPUs (AMD EPYC), summing to 2.1 min.", "Our DFT code, DD-RSH-CAM single point of a supercell, 2 runs (96 atoms, 1 k-point): 2.2 min and 20 min (spin-polarised) on 4 vCPUs (Intel Xeon).", "Our DFT code, DD-RSH-CAM further relaxation of a supercell's atoms, 6 runs (96 atoms, 1 k-point): from 94 s (1 step) to 23 min (spin-polarised, 2 steps) on 4 vCPUs (Intel Xeon), summing to 87 min.", "Its runs, timed or not, include those on the perfect crystal, and the semilocal search for the defect's structures."]}}